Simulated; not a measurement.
{"subject": "A step of wet etching: the Si–Ge bond of SiH(GeH₃)(SiH₃)–GeH₃, attacked in water by HO₂⁻, as an oxidant, with 3 further water molecules", "context": "The cluster is a free molecule that stands for one site of SiGe, with no lattice to hold it. The etchant is met in the SC-1 clean. Clusters and etchants are crossed systematically, so this needn't be a workable etch, and one step's rate isn't a film's etch rate.", "cluster_smiles": "[SiH3][SiH:1]([GeH3])[GeH3:2]", "etchant_smiles": "[O-:3][OH:4]", "numbered_atoms": "1 is the centre, 2 leaves it, and 3 or an atom like it attacks, and parts from 4. Protons on N, O, S and halogens are free to move, so the names are of the starting forms.", "total_charge": -1, "method": {"search": "A learned potential (OrbMol-v2), with a correction for the solvent that we fitted to DFT, searched at random for the complexes, intermediates and saddles, with protons passing directly or by way of the other molecules. It kept only paths on which the named etchant breaks the named bond, though a water may bind the centre too, and which leave the cluster's other bonds whole. So an attack by another of the molecules, on another bond or on a capping group may be faster. Most of that search ran on a quicker network that we taught to copy the potential, which then refined the lowest. All structures are closed shells, so no path by way of radicals, or of the solid's own electrons and holes, was searched.", "structures_and_vibrations": "B3LYP-D4 in PySCF, in a C-PCM continuum of water with SMD's radii (but at least 2 Å for metals), then converged the lowest candidates, followed each saddle downhill to both its ends by relaxations in short steps, and gave the vibrations, by differences of its forces. Its basis is def2-SVP on H to F, and def2-TZVP on heavier atoms without the main groups' f functions, with diffuse functions on N, chalcogens and halogens. Every structure, vibration and energy here is from DFT or beyond. ", "energies": "Final energies are single points by PySCF, in the def2-TZVPD basis with density fitting, in SMD's continuum of water at 25 °C, with SMD18's radii for Br and I and at least 2 Å for each metal. Elements past Kr have def2's scalar-relativistic core potentials, and there is no other relativity, no spin–orbit coupling and no counterpoise correction. The second continuum is C-PCM, with 1.2 times the van der Waals radii (1.32 Å for H, and at least 2.4 Å for metals) and no surface tensions. The values in a vacuum are on the same structures. There most ions with two or more negative charges don't bind their last electrons, which only the basis holds in. CCSD(T) is a composite estimate of its basis limit in a vacuum, with ωB97M-V's solvation energy added: Hartree–Fock in quadruple zeta, MP2's correlation extrapolated from triple and quadruple zeta (both by PySCF), and Psi4's DLPNO-CCSD(T) less its local MP2 in triple zeta, with its normal cut-offs, but for a tight one on pairs and looser ones on triples. The bases are jun-cc-pV(n+d)Z for H, B to F and Al to Cl, cc-pwCVnZ for the d block, and aug-cc-pwCVnZ less its highest diffuse shell for the heavier p block, with core potentials from Cu on. The d block's outer cores and the heavier p block's d shells are correlated, and other cores are frozen. On 14 small reactions of ours, the local approximation was 0.014 eV (0.6% of their mean size) from canonical CCSD(T) on average, and at most 0.04 eV (3%), and bound every complex a little too weakly.", "charges_and_bond_orders": "Charges, Wiberg's bond orders (both in intrinsic atomic orbitals) and frontier levels are ωB97M-V's in SMD. Atoms are numbered by their lines in that point's own structure, and angles are in degrees.", "free_energies": "A free energy adds to each method's energy the zero-point and thermal terms of a rigid rotor and harmonic oscillator, with Grimme's free-rotor entropy for soft modes, at 1 mol/L. Each state is the lowest arrangement that was found for it, with no symmetry number or entropy of conformers, so values are for one bond. Changes of conformer and of hydrogen bonds, the moves of protons away from an intermediate's centre or within the reactants' and products' complexes, and a metal's uptake of water are all taken to be fast.", "barriers_and_rates": "The barrier is the largest rise in free energy along the path, from the separate reactants, their complex, or any intermediate that is reached before that rise's top. B3LYP-D4, with estimated thermal terms, judges which minima off the path are so reached. But where such a minimum seemed deep enough to raise the barrier, and its way in lay within about 30 kJ/mol of that top, ωB97M-V at 25 °C settles it for all methods. Every method's barrier is along the path that is lowest by ωB97M-V, which needn't be its own lowest. Rates are Eyring's, with no tunnelling or recrossing. The continuum is that of pure water at 25 °C at every temperature, which is a rough stand-in for a hot or concentrated bath, and its own entropy is counted in the energy. Bringing molecules together costs a gas's entropy here, so a barrier from the separate reactants probably grows too fast with temperature, by roughly 15 kJ/mol in 100 K, and these rates give no reliable activation energy."}, "known_errors": "These calculations missed their check against measurements, in every method. On 31 measured rates of molecules in water, ωB97M-V's barriers are 13 kJ/mol (17%) off on average, which is over a hundredfold in rate. It orders 49 of 53 clearly different pairs of molecules' rates rightly, but its differences are about as far off as the measured ones are large. Against 19 etch rates of Si, Ge and their compounds, each taken as one site's barrier, it's 27 kJ/mol (30%) off, and orders only 16 of 21 clear pairs rightly, so it doesn't predict selectivities. Its 22 activation energies are 30 kJ/mol (51%) too low on average. No molecule tested an oxidation, fluoride's attack on Si, or any bond of Si or Ge but Si–O, and nothing tested HfO₂, ZrO₂, a low-k film or any III–V compound but AlN. For bonds of Ge, ωB97M-V rightly makes SiGe slower than Si in TMAH, but with a barrier 40 kJ/mol (46%) too high. That of Ge in H₂O₂ is 57 (83%) too high, which wrongly makes it slower than Si there, though it really etches far faster. In our oxidations by peroxides, ωB97M-V is on average 14 kJ/mol (about 12% of the barrier) above CCSD(T) at 100 highest saddles whose O–O is over 1.7 Å, by up to 49, but on average level with it at 292 shorter ones. So a barrier with a long O–O is probably too high, and its choice between two mechanisms with unlike O–O lengths is unreliable. The products' complex is the lowest oxidised form that was found, which may lie further steps beyond the last saddle. In our own tests, three new searches in place of the one, with an earlier and less thorough way of following them up, moved 102 barriers by 4 kJ/mol (6%) on average, 13 of them by over 10, and by at most 26. Converging and vibrating the structures again in a triple-zeta basis on every atom moved 21 smaller cases' barriers by 1.2 kJ/mol (1.4%) on average, and by at most 4. The forces leave out the grid's response. Adding it, on a finer grid, moved 34 structures' free energies by 0.3 kJ/mol on average (0.4% of a typical barrier), and by at most 3.", "separate_reactants": {"about": "The zero of every level is the cluster alone at 1 mol/L, and the etchant together with its waters at 1 mol/L, each in the continuum. The etchant's waters are arranged as in a further search, for forms with fewer hydrogen bonds, whose softer vibrations lower the free energy. ", "cluster": {"centre": "Si2", "centre's_charge": 0.09, "centre's_neighbours": [{"atoms": "Si2–Ge4", "group": "GeH₃, which leaves", "length_ang": 2.392, "bond_order": 0.99, "charge": 0.25}, {"atoms": "Si2–Si1", "group": "SiH₃", "length_ang": 2.343, "bond_order": 1.0, "charge": 0.41, "angle_from_the_leaving_atom": 110}, {"atoms": "Si2–Ge3", "group": "GeH₃", "length_ang": 2.392, "bond_order": 0.99, "charge": 0.25, "angle_from_the_leaving_atom": 110}, {"atoms": "Si2–H8", "group": "H", "length_ang": 1.49, "bond_order": 0.96, "charge": -0.1, "angle_from_the_leaving_atom": 109}], "highest_filled_eV": -9.526, "lowest_empty_eV": 1.182}, "etchant_with_its_waters": {"molecules": "HO₂⁻ + 3 H₂O", "highest_filled_eV": -8.871, "imaginary_modes_counted_as_real_per_cm": ["54i"]}}, "mechanism": "oxidation in several steps", "lowest_path_found": [{"point": "the reactants' complex", "molecules": "Ge₂Si₂H₁₀ + HO₂⁻ + 3 H₂O", "free_energy_at_25_C_kJ_per_mol": {"ωB97M-V": 30.5, "PBE0-D3(BJ)": 30.6, "r²SCAN-D4": 30.6, "LC-ωPBE-D3(BJ)": 32.1, "ωB97M-V in C-PCM": 43.5}, "energy_without_thermal_terms_by_ωB97M-V_kJ_per_mol": -27.5, "centre": "Si2", "centre's_charge": 0.08, "centre's_neighbours": [{"atoms": "Si2–Ge4", "group": "GeH₃, which leaves", "length_ang": 2.393, "bond_order": 0.99, "charge": 0.25}, {"atoms": "Si2–Si1", "group": "SiH₃", "length_ang": 2.345, "bond_order": 1.0, "charge": 0.41, "angle_from_the_leaving_atom": 111}, {"atoms": "Si2–Ge3", "group": "GeH₃", "length_ang": 2.392, "bond_order": 0.99, "charge": 0.25, "angle_from_the_leaving_atom": 109}, {"atoms": "Si2–H13", "group": "H", "length_ang": 1.492, "bond_order": 0.96, "charge": -0.1, "angle_from_the_leaving_atom": 108}], "imaginary_modes_counted_as_real_per_cm": ["48i"]}, {"point": "saddle 1", "what": "Between the two ends of its descents, Si2–O5 forms.", "unstable_mode_per_cm": "81i", "that_mode_mostly_changes": ["Si2–O5"], "free_energy_at_25_C_kJ_per_mol": {"ωB97M-V": 48.6, "PBE0-D3(BJ)": 55.3, "r²SCAN-D4": 48.6, "LC-ωPBE-D3(BJ)": 58.8, "ωB97M-V in C-PCM": 40.8}, "energy_without_thermal_terms_by_ωB97M-V_kJ_per_mol": -24.1, "centre": "Si2", "centre's_charge": 0.21, "centre's_neighbours": [{"atoms": "Si2–Ge4", "group": "GeH₃, which leaves", "length_ang": 2.393, "bond_order": 0.97, "charge": 0.23}, {"atoms": "Si2–Si1", "group": "SiH₃", "length_ang": 2.348, "bond_order": 0.97, "charge": 0.39, "angle_from_the_leaving_atom": 119}, {"atoms": "Si2–Ge3", "group": "GeH₃", "length_ang": 2.389, "bond_order": 0.97, "charge": 0.23, "angle_from_the_leaving_atom": 120}, {"atoms": "Si2–O5", "group": "O(O)", "length_ang": 2.25, "bond_order": 0.18, "charge": -0.54, "hydrogen_bonds_accepted": 2, "angle_from_the_leaving_atom": 85}, {"atoms": "Si2–H13", "group": "H", "length_ang": 1.535, "bond_order": 0.83, "charge": -0.22, "angle_from_the_leaving_atom": 97}]}, {"point": "intermediate 1", "what": "an adduct", "molecules": "Ge₂Si₂H₁₁O₂⁻ + 3 H₂O", "free_energy_at_25_C_kJ_per_mol": {"ωB97M-V": 29.8, "PBE0-D3(BJ)": 35.8, "r²SCAN-D4": 27.9, "LC-ωPBE-D3(BJ)": 45.8, "ωB97M-V in C-PCM": 19.0}, "energy_without_thermal_terms_by_ωB97M-V_kJ_per_mol": -38.1, "centre": "Si2", "centre's_charge": 0.44, "centre's_neighbours": [{"atoms": "Si2–Ge4", "group": "GeH₃, which leaves", "length_ang": 2.406, "bond_order": 0.92, "charge": 0.17}, {"atoms": "Si2–Si1", "group": "SiH₃", "length_ang": 2.34, "bond_order": 0.97, "charge": 0.34, "angle_from_the_leaving_atom": 118}, {"atoms": "Si2–Ge3", "group": "GeH₃", "length_ang": 2.595, "bond_order": 0.68, "charge": -0.04, "angle_from_the_leaving_atom": 90}, {"atoms": "Si2–O6", "group": "O(O)", "length_ang": 1.881, "bond_order": 0.38, "charge": -0.53, "hydrogen_bonds_accepted": 2, "angle_from_the_leaving_atom": 87}, {"atoms": "Si2–H13", "group": "H", "length_ang": 1.491, "bond_order": 0.9, "charge": -0.15, "angle_from_the_leaving_atom": 122}]}, {"point": "saddle 2", "what": "Between the two ends of its descents, Ge4–O6 forms, Si2–Ge4 breaks and O5–O6 breaks.", "unstable_mode_per_cm": "322i", "that_mode_mostly_changes": ["O5–O6", "Ge4–O6"], "free_energy_at_25_C_kJ_per_mol": {"ωB97M-V": 66.0, "PBE0-D3(BJ)": 60.2, "r²SCAN-D4": 36.8, "LC-ωPBE-D3(BJ)": 93.0, "ωB97M-V in C-PCM": 57.6}, "energy_without_thermal_terms_by_ωB97M-V_kJ_per_mol": -2.8, "centre": "Si2", "centre's_charge": 0.5, "centre's_neighbours": [{"atoms": "Si2–Ge4", "group": "GeH₃, which leaves", "length_ang": 2.584, "bond_order": 0.59, "charge": 0.06}, {"atoms": "Si2–Si1", "group": "SiH₃", "length_ang": 2.352, "bond_order": 0.95, "charge": 0.34, "angle_from_the_leaving_atom": 94}, {"atoms": "Si2–Ge3", "group": "GeH₃", "length_ang": 2.429, "bond_order": 0.89, "charge": 0.14, "angle_from_the_leaving_atom": 93}, {"atoms": "Si2–O6", "group": "O(O)", "length_ang": 1.762, "bond_order": 0.55, "charge": -0.55, "hydrogen_bonds_accepted": 1, "angle_from_the_leaving_atom": 71}, {"atoms": "Si2–H13", "group": "H", "length_ang": 1.516, "bond_order": 0.79, "charge": -0.22, "angle_from_the_leaving_atom": 162}], "other_changing_bonds": [{"atoms": "Ge4–O6", "length_ang": 2.621, "bond_order": 0.15}, {"atoms": "O5–O6", "length_ang": 1.589, "bond_order": 0.85}]}, {"point": "the products' complex", "molecules": "GeSi₂H₇O⁻ + GeH₄O + 3 H₂O", "free_energy_at_25_C_kJ_per_mol": {"ωB97M-V": -391.4, "PBE0-D3(BJ)": -374.8, "r²SCAN-D4": -387.1, "LC-ωPBE-D3(BJ)": -382.8, "ωB97M-V in C-PCM": -393.0}, "energy_without_thermal_terms_by_ωB97M-V_kJ_per_mol": -462.5, "centre": "Si2", "centre's_charge": 0.77, "centre's_neighbours": [{"atoms": "Si2–Ge4", "group": "GeH₃(O), which leaves", "length_ang": 4.448, "bond_order": 0, "charge": 0.81}, {"atoms": "Si2–Si1", "group": "SiH₃", "length_ang": 2.361, "bond_order": 0.94, "charge": 0.31}, {"atoms": "Si2–Ge3", "group": "GeH₃", "length_ang": 2.406, "bond_order": 0.92, "charge": 0.14}, {"atoms": "Si2–O5", "group": "O", "length_ang": 1.617, "bond_order": 0.9, "charge": -1.02, "hydrogen_bonds_accepted": 3}, {"atoms": "Si2–H13", "group": "H", "length_ang": 1.5, "bond_order": 0.88, "charge": -0.18}]}], "barrier": {"at_25_C_kJ_per_mol": {"ωB97M-V": 66.0, "PBE0-D3(BJ)": 60.2, "r²SCAN-D4": 48.6, "LC-ωPBE-D3(BJ)": 93.0, "ωB97M-V in C-PCM": 57.6}, "range_over_the_methods_kJ_per_mol": 44.4, "that_range_as_percent_of_ωB97M-V's_barrier": 67, "by_ωB97M-V_it_runs": "from the separate reactants to saddle 2", "its_parts_by_ωB97M-V_kJ_per_mol": {"energy_in_a_vacuum": -84.9, "the_continuum": 82.1, "zero_point_energy": 8.1, "thermal_enthalpy": -2.3, "minus_T_times_entropy": 63.0}, "the_same_rise_by_the_structures'_B3LYP-D4_kJ_per_mol": 73.7}, "rates": [{"celsius": 25, "barrier_by_ωB97M-V_kJ_per_mol": 66.0, "log10_of_the_rate_per_second_with_1_mol_per_L_of_etchant": {"ωB97M-V": 1.2, "PBE0-D3(BJ)": 2.2, "r²SCAN-D4": 4.3, "LC-ωPBE-D3(BJ)": -3.5, "ωB97M-V in C-PCM": 2.7}, "log10_of_the_dilute_rate_constant_from_the_separate_reactants_by_ωB97M-V_L_per_mol_s": 1.2}, {"celsius": 80, "barrier_by_ωB97M-V_kJ_per_mol": 77.1, "log10_of_the_rate_per_second_with_1_mol_per_L_of_etchant": {"ωB97M-V": 1.5, "PBE0-D3(BJ)": 2.3, "r²SCAN-D4": 4.0, "LC-ωPBE-D3(BJ)": -2.5, "ωB97M-V in C-PCM": 2.7}}], "net_reaction": {"about": "That bond's reaction with the neutral reagent, between separate molecules in the continuum with no explicit water, each at 1 mol/L but for water, which is pure. The path's own products may differ from these, as by taking up water. Against eight measured equilibria, ωB97M-V's net reactions are 28 kJ/mol (109%) too favourable for the four in which HF replaces a borate's OH, and 6 (47%) off on average for the rest.", "smiles": "OO + [SiH3][SiH]([GeH3])[GeH3] >> O + [SiH3][SiH]([GeH3])[O][GeH3]", "free_energy_at_25_C_kJ_per_mol": {"ωB97M-V": -406.2, "PBE0-D3(BJ)": -385.0, "r²SCAN-D4": -395.7, "LC-ωPBE-D3(BJ)": -400.0, "CCSD(T)": -412.1, "ωB97M-V in C-PCM": -403.2}, "energy_without_thermal_terms_by_ωB97M-V_kJ_per_mol": -419.7}, "other_saddles_or_held_points": {"about": "These are the structures' own B3LYP-D4 energies, with no thermal terms, above the reactants' complex. None is on the paths above.", "list": [{"between": ["intermediate 1", "an intermediate with the bond broken and a new group on the centre"], "is_a_saddle": true, "energy_kJ_per_mol": 30.4, "changing_bonds_ang": ["Si–Ge 3.18"]}, {"between": ["the products' complex", "an intermediate with the bond broken and a new group on the centre"], "is_a_saddle": true, "energy_kJ_per_mol": 53.8, "changing_bonds_ang": ["Ge–O 3.23", "O–O 1.46"]}]}, "starts_in_the_search": 8075, "series": ["SiH–GeH₃, with SiH₃ or GeH₃ on the centre, in which what changes is the number of GeH₃ groups on the centre", "SiH(GeH₃)(SiH₃)–GeH₃ with each etchant"], "structures_ang": {"the separate cluster": ["Si -1.937 -0.608 0.933", "Si -0.317 0.484 -0.358", "Ge 1.332 1.467 1.070", "Ge 0.727 -1.076 -1.842", "H -2.601 0.336 1.872", "H -1.293 -1.685 1.732", "H -2.983 -1.226 0.074", "H -0.971 1.559 -1.157", "H 0.694 2.475 2.049", "H 2.033 0.369 1.898", "H 2.407 2.207 0.246", "H 1.813 -0.384 -2.692", "H 1.397 -2.203 -1.029", "H -0.302 -1.716 -2.797"], "the reactants' complex": ["Si -0.144 -0.350 -2.394", "Si 1.806 -0.899 -1.214", "Ge 2.293 0.567 0.612", "Ge 1.691 -3.144 -0.396", "O -1.435 1.251 0.994", "O -1.080 1.801 2.302", "O -0.568 3.075 -0.682", "O -4.026 1.702 0.830", "O -1.606 -1.336 1.446", "H -0.382 -1.378 -3.445", "H -0.004 0.969 -3.065", "H -1.329 -0.314 -1.503", "H 2.945 -0.824 -2.174", "H 2.150 2.054 0.229", "H 1.364 0.277 1.809", "H 3.745 0.335 1.084", "H 0.620 -3.272 0.708", "H 1.332 -4.134 -1.524", "H 3.044 -3.572 0.211", "H -0.146 1.544 2.392", "H 0.381 2.904 -0.776", "H -0.889 2.359 -0.046", "H -3.038 1.519 0.908", "H -4.451 0.947 1.262", "H -0.763 -1.732 1.180", "H -1.507 -0.352 1.251"], "saddle 1": ["Si -0.182 2.126 -0.796", "Si -0.397 -0.010 -1.746", "Ge -2.299 -1.305 -1.101", "Ge 1.558 -1.096 -2.597", "O 0.390 -0.606 0.276", "O 0.812 -1.997 0.364", "O -1.075 -0.261 2.427", "O 2.436 0.662 1.505", "O 0.715 1.383 3.689", "H -1.195 3.043 -1.394", "H 1.155 2.711 -1.099", "H -0.364 2.184 0.678", "H -0.944 0.463 -3.100", "H -1.950 -2.505 -0.182", "H -3.312 -0.444 -0.307", "H -3.072 -1.894 -2.308", "H 1.941 -0.493 -3.975", "H 1.362 -2.612 -2.845", "H 2.801 -0.945 -1.690", "H -0.032 -2.484 0.324", "H -0.554 -0.393 1.572", "H -1.902 0.162 2.153", "H 1.723 0.191 0.996", "H 1.961 0.981 2.300", "H 0.425 2.301 3.584", "H -0.001 0.840 3.271"], "intermediate 1": ["Si 0.855 -1.938 -1.062", "Si 0.367 -0.677 0.847", "Ge 0.082 -2.894 2.166", "Ge -1.933 -0.133 1.301", "O 1.885 1.285 -0.369", "O 0.506 1.008 0.024", "O -0.139 3.232 1.461", "O -1.031 1.340 -2.215", "O 1.539 1.780 -3.062", "H 2.018 -2.842 -0.830", "H 1.150 -1.166 -2.303", "H -0.310 -2.817 -1.369", "H 1.468 -0.338 1.794", "H -0.339 -2.719 3.669", "H -0.930 -3.996 1.689", "H 1.405 -3.729 2.315", "H -2.174 -0.047 2.828", "H -2.832 -1.284 0.788", "H -2.493 1.178 0.694", "H 1.801 1.456 -1.343", "H 0.079 2.413 0.949", "H -1.070 3.116 1.704", "H -0.564 1.235 -1.347", "H -1.608 2.109 -2.099", "H 1.710 2.711 -3.268", "H 0.559 1.714 -2.961"], "saddle 2": ["Si 1.220 -3.082 0.715", "Si 0.558 -0.891 0.174", "Ge 1.115 0.379 2.169", "Ge -1.887 -1.243 0.932", "O 0.245 -0.371 -2.585", "O -0.503 -0.630 -1.208", "O -1.945 1.754 -1.286", "O 1.550 2.119 -2.492", "O 0.108 3.338 -0.393", "H 2.695 -3.193 0.924", "H 0.878 -4.041 -0.378", "H 0.561 -3.599 1.948", "H 1.778 -0.427 -0.597", "H 0.628 1.856 2.106", "H 0.518 -0.168 3.493", "H 2.651 0.477 2.393", "H -2.726 -2.342 0.210", "H -2.831 -0.003 0.975", "H -1.837 -1.725 2.417", "H -0.543 -0.357 -3.156", "H -2.667 1.661 -0.646", "H -1.477 0.888 -1.247", "H 1.088 1.253 -2.525", "H 1.121 2.587 -1.743", "H -0.690 2.812 -0.650", "H 0.389 2.950 0.451"], "the products' complex": ["Si 0.397 -0.025 3.004", "Si 0.420 -1.413 1.095", "Ge -1.705 -2.539 1.036", "Ge -1.546 2.293 -0.381", "O 0.706 -0.587 -0.264", "O 0.228 1.985 -0.163", "O -0.868 -0.953 -2.377", "O 2.897 -0.381 -1.695", "O 2.061 2.271 -2.232", "H 1.633 0.803 3.116", "H -0.760 0.913 2.989", "H 0.292 -0.834 4.252", "H 1.444 -2.478 1.356", "H -2.015 -3.270 2.367", "H -1.796 -3.605 -0.084", "H -2.871 -1.549 0.796", "H -1.740 3.766 0.011", "H -2.323 1.337 0.540", "H -1.909 2.052 -1.860", "H 1.368 2.292 -1.531", "H -1.336 -0.114 -2.497", "H -0.288 -0.806 -1.576", "H 2.796 -0.989 -2.442", "H 2.076 -0.523 -1.130", "H 2.426 1.363 -2.148", "H 0.414 0.992 -0.183"]}, "run_times": ["search by a learned potential (OrbMol-v2) plus a model of solvation (26 atoms): 820 s on 32 vCPUs (AMD EPYC).", "convergence of saddles, with the descents to their ends, by B3LYP-D4 in C-PCM water, in PySCF, 4 runs (26 atoms): 544 to 1,888 s each on 8 vCPUs (AMD EPYC, Intel Xeon).", "relaxation of the lowest candidates by B3LYP-D4 in C-PCM water, in PySCF, 5 runs (15 to 26 atoms): 45 to 488 s each on 8 vCPUs (AMD EPYC).", "vibrations by B3LYP-D4 in C-PCM water, in PySCF, 7 runs (14 to 26 atoms): 206 to 1,172 s each on 16 vCPUs (AMD EPYC, Intel Xeon).", "def2-TZVPD single points in PySCF, in four functionals in SMD water, and in ωB97M-V also in C-PCM and a vacuum, 12 runs (3 to 26 atoms): 18 to 1,304 s each on 4 vCPUs (AMD EPYC, Intel Xeon).", "search by a learned potential (OrbMol-v2) plus a model of solvation, 3 runs (12 to 15 atoms): 23 to 329 s each on 16 vCPUs (AMD EPYC, Intel Xeon).", "relaxation of the lowest candidates by B3LYP-D4 in C-PCM water, in PySCF, 4 runs (3 to 14 atoms): 17 to 139 s each on 4 vCPUs (AMD EPYC).", "vibrations by B3LYP-D4 in C-PCM water, in PySCF, 3 runs (3 to 12 atoms): 7 to 170 s each on 4 vCPUs (AMD EPYC).", "search by a learned potential (OrbMol-v2) plus a model of solvation, 2 runs (3 to 4 atoms): 10 to 60 s each on 4 vCPUs (AMD EPYC)."]}